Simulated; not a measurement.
{"formula": "C17H19ClN2O3", "space_group": "C2", "property": "electric field gradients and quadrupole couplings", "method": {"name": "r²SCAN+rVV10", "program": "dft", "known_error": "In our tests on 74 crystals, 83 quadrupole couplings of various elements lay typically 10% from the measured ones, and within 25% four times in five, though small ones can be far off."}, "notes": ["The gradients are for atoms at rest. Vzz is the tensor's principal value of largest size. A coupling is the size of eQVzz/h, for the isotope's tabulated quadrupole moment Q (Stone, IAEA, INDC(NDS)-0833, 2021). A site's number counts its element's sites in the structure's order.", "Our tests had no ²H, and no ¹⁴N in a molecule. Where water or a CH₃, NH₃ or NH₄ group turns, a measured coupling is an average, and can be far smaller.", "The remaining notes are on the crystal's structure and ground state.", "In a crystal of molecules, the gap in r²SCAN+rVV10 was typically 35 to 45% narrower than by G₀W₀ in our tests."], "caution": "Some of these results are doubtful; see the notes after them.", "structure": {"cell": {"a": 14.925, "b": 9.379, "c": 5.316, "beta": 91.89}, "sites": [["C", "2a", 0, 0, 0], ["C", "4c", 0.0269, 0.7755, 0.9], ["C", "4c", 0.0981, 0.9658, 0.6433], ["C", "4c", 0.1061, 0.112, 0.5997], ["C", "4c", 0.1433, 0.8691, 0.4955], ["C", "4c", 0.1596, 0.16, 0.4109], ["C", "4c", 0.189, 0.5251, 0.0563], ["C", "4c", 0.1981, 0.9174, 0.3064], ["C", "4c", 0.2072, 0.0637, 0.265], ["H", "2a", 0, 0.1156, 0], ["H", "4c", 0.0047, 0.3813, 0.1482], ["H", "4c", 0.0509, 0.6869, 0.7922], ["H", "4c", 0.0712, 0.1896, 0.711], ["H", "4c", 0.1373, 0.7554, 0.5258], ["H", "4c", 0.1496, 0.5901, 0.1809], ["H", "4c", 0.1441, 0.4614, 0.9347], ["H", "4c", 0.1646, 0.2732, 0.3744], ["H", "4c", 0.2329, 0.8401, 0.1943], ["H", "4c", 0.2333, 0.4552, 0.1681], ["O", "2a", 0, 0.3194, 0], ["O", "4c", 0.2402, 0.6217, 0.9104], ["N", "4c", 0.0433, 0.9162, 0.8396], ["Cl", "2b", 0, 0.4903, 0.5]], "relaxed_in": "r²SCAN+rVV10", "starting_structure": "a measured one from the Crystallography Open Database"}, "values": {"sites": {"C1": {"Vzz_1e21_V_per_m2": -2.41, "asymmetry": 0.45}, "C2": {"Vzz_1e21_V_per_m2": -2.89, "asymmetry": 0.45}, "C3": {"Vzz_1e21_V_per_m2": -2.82, "asymmetry": 0.96}, "C4": {"Vzz_1e21_V_per_m2": 2.83, "asymmetry": 0.33}, "C5": {"Vzz_1e21_V_per_m2": 2.54, "asymmetry": 0.18}, "C6": {"Vzz_1e21_V_per_m2": 2.4, "asymmetry": 0.2}, "C7": {"Vzz_1e21_V_per_m2": 4.77, "asymmetry": 0.05}, "C8": {"Vzz_1e21_V_per_m2": 2.0, "asymmetry": 0.23}, "C9": {"Vzz_1e21_V_per_m2": -3.52, "asymmetry": 0.03}, "H1": {"Vzz_1e21_V_per_m2": 2.38, "asymmetry": 0.17, "isotope": "2H", "quadrupole_coupling_size_MHz": 0.164, "highest_NQR_line_MHz": 0.13}, "H2": {"Vzz_1e21_V_per_m2": 3.57, "asymmetry": 0.13, "isotope": "2H", "quadrupole_coupling_size_MHz": 0.247, "highest_NQR_line_MHz": 0.193}, "H3": {"Vzz_1e21_V_per_m2": 2.8, "asymmetry": 0.12, "isotope": "2H", "quadrupole_coupling_size_MHz": 0.193, "highest_NQR_line_MHz": 0.151}, "H4": {"Vzz_1e21_V_per_m2": 2.77, "asymmetry": 0.09, "isotope": "2H", "quadrupole_coupling_size_MHz": 0.192, "highest_NQR_line_MHz": 0.148}, "H5": {"Vzz_1e21_V_per_m2": 2.84, "asymmetry": 0.1, "isotope": "2H", "quadrupole_coupling_size_MHz": 0.197, "highest_NQR_line_MHz": 0.152}, "H6": {"Vzz_1e21_V_per_m2": 2.78, "asymmetry": 0.08, "isotope": "2H", "quadrupole_coupling_size_MHz": 0.192, "highest_NQR_line_MHz": 0.148}, "H7": {"Vzz_1e21_V_per_m2": 2.64, "asymmetry": 0.07, "isotope": "2H", "quadrupole_coupling_size_MHz": 0.182, "highest_NQR_line_MHz": 0.14}, "H8": {"Vzz_1e21_V_per_m2": 2.89, "asymmetry": 0.06, "isotope": "2H", "quadrupole_coupling_size_MHz": 0.2, "highest_NQR_line_MHz": 0.153}, "H9": {"Vzz_1e21_V_per_m2": 2.84, "asymmetry": 0.09, "isotope": "2H", "quadrupole_coupling_size_MHz": 0.196, "highest_NQR_line_MHz": 0.152}, "H10": {"Vzz_1e21_V_per_m2": 2.69, "asymmetry": 0.09, "isotope": "2H", "quadrupole_coupling_size_MHz": 0.186, "highest_NQR_line_MHz": 0.144}, "O1": {"Vzz_1e21_V_per_m2": -14.0, "asymmetry": 0.81, "isotope": "17O", "quadrupole_coupling_size_MHz": 8.65, "highest_NQR_line_MHz": 2.36}, "O2": {"Vzz_1e21_V_per_m2": 16.9, "asymmetry": 0.69, "isotope": "17O", "quadrupole_coupling_size_MHz": 10.5, "highest_NQR_line_MHz": 2.92}, "N": {"Vzz_1e21_V_per_m2": -4.0, "asymmetry": 0.09, "isotope": "14N", "quadrupole_coupling_size_MHz": 1.98, "highest_NQR_line_MHz": 1.53}, "Cl": {"Vzz_1e21_V_per_m2": 2.25, "asymmetry": 0.12, "Vzz_axis": "at 29° to the line to its nearest atom, an H", "isotope": "35Cl", "quadrupole_coupling_size_MHz": 4.44, "highest_NQR_line_MHz": 2.22}}}, "ground_state": {"method": "r²SCAN+rVV10", "program": "dft", "energy_above_hull_meV_per_atom": 210, "magnetic_order": "none"}, "notes_on_the_results": {"notes": ["By Löwdin's projections, Cl's p orbital along the axis of Vzz holds 1.85 electrons, and the two across it 1.93 each on average. These counts move charge from anions to cations, so they compare only between sites with like neighbours, and to about 0.03 electron. In our tests an imbalance of under 0.2 electron followed the gradient poorly.", "Where the asymmetry is near 1, Vzz's sign and axis say little.", "The remaining notes are on the crystal's structure and ground state.", "Its volume ends 7% smaller than in the measured structure from which it began. The calculation leaves out thermal and zero-point expansion."]}, "run_times": {"this_property": ["r²SCAN+rVV10 single point with electric field gradients (42 atoms, 96 k-points): 21 s on 16 vCPUs (Intel Xeon).", "r²SCAN+rVV10 single point (42 atoms, 96 k-points): 28 s on 16 vCPUs (Intel Xeon).", "Together these used 13 vCPU-minutes."]}}